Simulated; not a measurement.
{"subject": "A step of wet etching: the Si–N bond of Si(NH₂)₃–N(CH₃)₂, attacked in water by H₃O⁺ (hydrolysis), with 3 further water molecules", "context": "The cluster is a free molecule that stands for one site of SiCN, with no lattice to hold it. The etchant is met in acid baths. Clusters and etchants are crossed systematically, so this needn't be a workable etch, and one step's rate isn't a film's etch rate.", "cluster_smiles": "C[N:2](C)[Si:1](N)(N)N", "etchant_smiles": "[OH3+:3]", "numbered_atoms": "1 is the centre, 2 leaves it, and 3 or an atom like it attacks. Protons on N, O, S and halogens are free to move, so the names are of the starting forms.", "total_charge": 1, "method": {"search": "A learned potential (OrbMol-v2), with a correction for the solvent that we fitted to DFT, searched at random for the complexes, intermediates and saddles, with protons passing directly or by way of the other molecules. It kept only paths on which the named etchant breaks the named bond, though a water may bind the centre too, and which leave the cluster's other bonds whole. So an attack by another of the molecules, on another bond or on a capping group may be faster. Most of that search ran on a quicker network that we taught to copy the potential, which then refined the lowest. All structures are closed shells, so no path by way of radicals, or of the solid's own electrons and holes, was searched.", "structures_and_vibrations": "B3LYP-D4 in PySCF, in a C-PCM continuum of water with SMD's radii (but at least 2 Å for metals), then converged the lowest candidates, followed each saddle downhill to both its ends by relaxations in short steps, and gave the vibrations, by differences of its forces. Its basis is def2-SVP on H to F, and def2-TZVP on heavier atoms without the main groups' f functions, with diffuse functions on N, chalcogens and halogens. Every structure, vibration and energy here is from DFT or beyond. ", "energies": "Final energies are single points by PySCF, in the def2-TZVPD basis with density fitting, in SMD's continuum of water at 25 °C, with SMD18's radii for Br and I and at least 2 Å for each metal. Elements past Kr have def2's scalar-relativistic core potentials, and there is no other relativity, no spin–orbit coupling and no counterpoise correction. The second continuum is C-PCM, with 1.2 times the van der Waals radii (1.32 Å for H, and at least 2.4 Å for metals) and no surface tensions. The values in a vacuum are on the same structures. There most ions with two or more negative charges don't bind their last electrons, which only the basis holds in. CCSD(T) is a composite estimate of its basis limit in a vacuum, with ωB97M-V's solvation energy added: Hartree–Fock in quadruple zeta, MP2's correlation extrapolated from triple and quadruple zeta (both by PySCF), and Psi4's DLPNO-CCSD(T) less its local MP2 in triple zeta, with its normal cut-offs, but for a tight one on pairs and looser ones on triples. The bases are jun-cc-pV(n+d)Z for H, B to F and Al to Cl, cc-pwCVnZ for the d block, and aug-cc-pwCVnZ less its highest diffuse shell for the heavier p block, with core potentials from Cu on. The d block's outer cores and the heavier p block's d shells are correlated, and other cores are frozen. On 14 small reactions of ours, the local approximation was 0.014 eV (0.6% of their mean size) from canonical CCSD(T) on average, and at most 0.04 eV (3%), and bound every complex a little too weakly.", "charges_and_bond_orders": "Charges, Wiberg's bond orders (both in intrinsic atomic orbitals) and frontier levels are ωB97M-V's in SMD. Atoms are numbered by their lines in that point's own structure, and angles are in degrees.", "free_energies": "A free energy adds to each method's energy the zero-point and thermal terms of a rigid rotor and harmonic oscillator, with Grimme's free-rotor entropy for soft modes, at 1 mol/L. Each state is the lowest arrangement that was found for it, with no symmetry number or entropy of conformers, so values are for one bond. Changes of conformer and of hydrogen bonds, the moves of protons away from an intermediate's centre or within the reactants' and products' complexes, and a metal's uptake of water are all taken to be fast.", "barriers_and_rates": "The barrier is the largest rise in free energy along the path, from the separate reactants, their complex, or any intermediate that is reached before that rise's top. B3LYP-D4, with estimated thermal terms, judges which minima off the path are so reached. But where such a minimum seemed deep enough to raise the barrier, and its way in lay within about 30 kJ/mol of that top, ωB97M-V at 25 °C settles it for all methods. Every method's barrier is along the path that is lowest by ωB97M-V, which needn't be its own lowest. Rates are Eyring's, with no tunnelling or recrossing. The continuum is that of pure water at 25 °C at every temperature, which is a rough stand-in for a hot or concentrated bath, and its own entropy is counted in the energy. Bringing molecules together costs a gas's entropy here, so a barrier from the separate reactants probably grows too fast with temperature, by roughly 15 kJ/mol in 100 K, and these rates give no reliable activation energy."}, "known_errors": "These calculations missed their check against measurements, in every method. On 31 measured rates of molecules in water, ωB97M-V's barriers are 13 kJ/mol (17%) off on average, which is over a hundredfold in rate. It orders 49 of 53 clearly different pairs of molecules' rates rightly, but its differences are about as far off as the measured ones are large. Against 19 etch rates of Si, Ge and their compounds, each taken as one site's barrier, it's 27 kJ/mol (30%) off, and orders only 16 of 21 clear pairs rightly, so it doesn't predict selectivities. Its 22 activation energies are 30 kJ/mol (51%) too low on average. No molecule tested an oxidation, fluoride's attack on Si, or any bond of Si or Ge but Si–O, and nothing tested HfO₂, ZrO₂, a low-k film or any III–V compound but AlN. For Si–N bonds, ωB97M-V's barriers are 38 kJ/mol (40%) too low on average against six etch rates of silicon nitride, and they wrongly make it faster than silica in dilute HF. Water's own path also runs in such a bath, so a barrier above water's doesn't mean that this etchant slows the step. In our own tests, three new searches in place of the one, with an earlier and less thorough way of following them up, moved 102 barriers by 4 kJ/mol (6%) on average, 13 of them by over 10, and by at most 26. Converging and vibrating the structures again in a triple-zeta basis on every atom moved 21 smaller cases' barriers by 1.2 kJ/mol (1.4%) on average, and by at most 4. The forces leave out the grid's response. Adding it, on a finer grid, moved 34 structures' free energies by 0.3 kJ/mol on average (0.4% of a typical barrier), and by at most 3.", "separate_reactants": {"about": "The zero of every level is the cluster alone at 1 mol/L, and the etchant together with its waters at 1 mol/L, each in the continuum.", "cluster": {"centre": "Si4", "centre's_charge": 1.71, "centre's_neighbours": [{"atoms": "Si4–N2", "group": "N(C)(C), which leaves", "length_ang": 1.728, "bond_order": 0.76, "charge": -0.7, "hydrogen_bonds_accepted": 0}, {"atoms": "Si4–N5", "group": "NH₂", "length_ang": 1.725, "bond_order": 0.8, "charge": -1.05, "hydrogen_bonds_accepted": 0, "angle_from_the_leaving_atom": 105}, {"atoms": "Si4–N6", "group": "NH₂", "length_ang": 1.725, "bond_order": 0.8, "charge": -1.05, "hydrogen_bonds_accepted": 0, "angle_from_the_leaving_atom": 105}, {"atoms": "Si4–N7", "group": "NH₂", "length_ang": 1.729, "bond_order": 0.79, "charge": -1.06, "hydrogen_bonds_accepted": 0, "angle_from_the_leaving_atom": 121}], "highest_filled_eV": -8.281, "lowest_empty_eV": 0.915}, "etchant_with_its_waters": {"molecules": "H₃O⁺ + 3 H₂O", "highest_filled_eV": -12.24, "imaginary_modes_counted_as_real_per_cm": ["30i"]}}, "mechanism": "associative: the centre takes a new group, and the bond breaks afterwards", "lowest_path_found": [{"point": "the reactants' complex", "molecules": "SiC₂H₁₃N₄⁺ + 4 H₂O", "free_energy_at_25_C_kJ_per_mol": {"ωB97M-V": -43.9, "PBE0-D3(BJ)": -46.4, "r²SCAN-D4": -45.9, "LC-ωPBE-D3(BJ)": -44.3, "ωB97M-V in C-PCM": -47.8}, "energy_without_thermal_terms_by_ωB97M-V_kJ_per_mol": -117.0, "centre": "Si4", "centre's_charge": 1.76, "centre's_neighbours": [{"atoms": "Si4–N2", "group": "NH(C)(C), which leaves", "length_ang": 1.872, "bond_order": 0.51, "charge": -0.51, "hydrogen_bonds_accepted": 0}, {"atoms": "Si4–N5", "group": "NH₂", "length_ang": 1.718, "bond_order": 0.81, "charge": -1.02, "hydrogen_bonds_accepted": 1, "angle_from_the_leaving_atom": 102}, {"atoms": "Si4–N6", "group": "NH₂", "length_ang": 1.688, "bond_order": 0.88, "charge": -1.04, "hydrogen_bonds_accepted": 0, "angle_from_the_leaving_atom": 110}, {"atoms": "Si4–N7", "group": "NH₂", "length_ang": 1.682, "bond_order": 0.9, "charge": -1.05, "hydrogen_bonds_accepted": 0, "angle_from_the_leaving_atom": 104}]}, {"point": "saddle 1", "what": "Between the two ends of its descents, Si4–O11 forms.", "unstable_mode_per_cm": "102i", "that_mode_mostly_changes": ["Si4–O11"], "free_energy_at_25_C_kJ_per_mol": {"ωB97M-V": -16.5, "PBE0-D3(BJ)": -14.1, "r²SCAN-D4": -17.7, "LC-ωPBE-D3(BJ)": -15.9, "ωB97M-V in C-PCM": -10.1}, "energy_without_thermal_terms_by_ωB97M-V_kJ_per_mol": -100.1, "centre": "Si4", "centre's_charge": 1.72, "centre's_neighbours": [{"atoms": "Si4–N2", "group": "NH(C)(C), which leaves", "length_ang": 1.916, "bond_order": 0.51, "charge": -0.47, "hydrogen_bonds_accepted": 0}, {"atoms": "Si4–N5", "group": "NH₂", "length_ang": 1.731, "bond_order": 0.78, "charge": -1.0, "hydrogen_bonds_accepted": 1, "angle_from_the_leaving_atom": 97}, {"atoms": "Si4–N6", "group": "NH₂", "length_ang": 1.696, "bond_order": 0.87, "charge": -1.03, "hydrogen_bonds_accepted": 0, "angle_from_the_leaving_atom": 98}, {"atoms": "Si4–N7", "group": "NH₂", "length_ang": 1.727, "bond_order": 0.8, "charge": -1.0, "hydrogen_bonds_accepted": 1, "angle_from_the_leaving_atom": 98}, {"atoms": "Si4–O11", "group": "OH₂", "length_ang": 2.436, "bond_order": 0.17, "charge": -0.76, "hydrogen_bonds_accepted": 0, "angle_from_the_leaving_atom": 176}]}, {"point": "intermediate 1", "what": "an adduct", "molecules": "SiC₂H₁₅N₄O⁺ + 3 H₂O", "free_energy_at_25_C_kJ_per_mol": {"ωB97M-V": -24.2, "PBE0-D3(BJ)": -24.9, "r²SCAN-D4": -29.7, "LC-ωPBE-D3(BJ)": -26.1, "ωB97M-V in C-PCM": -18.5}, "energy_without_thermal_terms_by_ωB97M-V_kJ_per_mol": -114.6, "centre": "Si4", "centre's_charge": 1.7, "centre's_neighbours": [{"atoms": "Si4–N2", "group": "NH(C)(C), which leaves", "length_ang": 2.002, "bond_order": 0.44, "charge": -0.47, "hydrogen_bonds_accepted": 0}, {"atoms": "Si4–N5", "group": "NH₂", "length_ang": 1.741, "bond_order": 0.76, "charge": -1.0, "hydrogen_bonds_accepted": 1, "angle_from_the_leaving_atom": 93}, {"atoms": "Si4–N6", "group": "NH₂", "length_ang": 1.752, "bond_order": 0.75, "charge": -1.0, "hydrogen_bonds_accepted": 1, "angle_from_the_leaving_atom": 91}, {"atoms": "Si4–N7", "group": "NH₂", "length_ang": 1.715, "bond_order": 0.83, "charge": -1.04, "hydrogen_bonds_accepted": 0, "angle_from_the_leaving_atom": 92}, {"atoms": "Si4–O8", "group": "OH₂", "length_ang": 1.966, "bond_order": 0.37, "charge": -0.7, "hydrogen_bonds_accepted": 0, "angle_from_the_leaving_atom": 178}]}, {"point": "saddle 2", "what": "Between the two ends of its descents, H26 moves from O8 to O10, H28 moves from O9 to N5 and H29 moves from O10 to O9.", "unstable_mode_per_cm": "292i", "that_mode_mostly_changes": ["O9–H29", "O10–H29", "O8–H26"], "free_energy_at_25_C_kJ_per_mol": {"ωB97M-V": -9.2, "PBE0-D3(BJ)": -18.3, "r²SCAN-D4": -27.2, "LC-ωPBE-D3(BJ)": -14.5, "ωB97M-V in C-PCM": -5.3}, "energy_without_thermal_terms_by_ωB97M-V_kJ_per_mol": -95.7, "centre": "Si4", "centre's_charge": 1.71, "centre's_neighbours": [{"atoms": "Si4–N2", "group": "NH(C)(C), which leaves", "length_ang": 2.124, "bond_order": 0.36, "charge": -0.47, "hydrogen_bonds_accepted": 0}, {"atoms": "Si4–N5", "group": "NH₂", "length_ang": 1.761, "bond_order": 0.72, "charge": -0.99, "hydrogen_bonds_accepted": 1, "angle_from_the_leaving_atom": 88}, {"atoms": "Si4–N6", "group": "NH₂", "length_ang": 1.764, "bond_order": 0.72, "charge": -1.0, "hydrogen_bonds_accepted": 1, "angle_from_the_leaving_atom": 87}, {"atoms": "Si4–N7", "group": "NH₂", "length_ang": 1.723, "bond_order": 0.82, "charge": -1.03, "hydrogen_bonds_accepted": 0, "angle_from_the_leaving_atom": 88}, {"atoms": "Si4–O8", "group": "OH", "length_ang": 1.79, "bond_order": 0.53, "charge": -0.85, "hydrogen_bonds_accepted": 1, "angle_from_the_leaving_atom": 177}], "other_changing_bonds": [{"atoms": "N5–H28", "length_ang": 1.729, "bond_order": 0.15}, {"atoms": "O8–H26", "length_ang": 1.442, "bond_order": 0.24}, {"atoms": "O9–H29", "length_ang": 1.337, "bond_order": 0.32}, {"atoms": "O10–H26", "length_ang": 1.062, "bond_order": 0.59}, {"atoms": "O10–H29", "length_ang": 1.116, "bond_order": 0.52}]}, {"point": "intermediate 2", "what": "an adduct", "molecules": "SiC₂H₁₅N₄O⁺ + 3 H₂O", "free_energy_at_25_C_kJ_per_mol": {"ωB97M-V": -96.1, "PBE0-D3(BJ)": -94.3, "r²SCAN-D4": -100.8, "LC-ωPBE-D3(BJ)": -97.6, "ωB97M-V in C-PCM": -96.5}, "energy_without_thermal_terms_by_ωB97M-V_kJ_per_mol": -186.4, "centre": "Si4", "centre's_charge": 1.72, "centre's_neighbours": [{"atoms": "Si4–N2", "group": "NH(C)(C), which leaves", "length_ang": 1.996, "bond_order": 0.43, "charge": -0.47, "hydrogen_bonds_accepted": 0}, {"atoms": "Si4–N5", "group": "NH₂", "length_ang": 1.755, "bond_order": 0.74, "charge": -1.0, "hydrogen_bonds_accepted": 1, "angle_from_the_leaving_atom": 91}, {"atoms": "Si4–N6", "group": "NH₃", "length_ang": 2.009, "bond_order": 0.42, "charge": -0.76, "hydrogen_bonds_accepted": 0, "angle_from_the_leaving_atom": 179}, {"atoms": "Si4–N7", "group": "NH₂", "length_ang": 1.709, "bond_order": 0.85, "charge": -1.03, "hydrogen_bonds_accepted": 0, "angle_from_the_leaving_atom": 92}, {"atoms": "Si4–O9", "group": "OH", "length_ang": 1.661, "bond_order": 0.71, "charge": -0.94, "hydrogen_bonds_accepted": 0, "angle_from_the_leaving_atom": 89}]}, {"point": "saddle 3", "what": "Between the two ends of its descents, Si4–N2 breaks and H31 moves from O11 to N2.", "unstable_mode_per_cm": "112i", "that_mode_mostly_changes": ["N2–H31", "N2–Si4"], "free_energy_at_25_C_kJ_per_mol": {"ωB97M-V": -59.0, "PBE0-D3(BJ)": -59.5, "r²SCAN-D4": -63.6, "LC-ωPBE-D3(BJ)": -58.3, "ωB97M-V in C-PCM": -62.9}, "energy_without_thermal_terms_by_ωB97M-V_kJ_per_mol": -134.4, "centre": "Si4", "centre's_charge": 1.82, "centre's_neighbours": [{"atoms": "Si4–N2", "group": "NH(C)(C), which leaves", "length_ang": 2.921, "bond_order": 0.07, "charge": -0.52, "hydrogen_bonds_accepted": 0}, {"atoms": "Si4–N5", "group": "NH₃", "length_ang": 1.853, "bond_order": 0.54, "charge": -0.79, "hydrogen_bonds_accepted": 0, "angle_from_the_leaving_atom": 164}, {"atoms": "Si4–N6", "group": "NH₂", "length_ang": 1.679, "bond_order": 0.88, "charge": -1.05, "hydrogen_bonds_accepted": 0, "angle_from_the_leaving_atom": 86}, {"atoms": "Si4–N7", "group": "NH₂", "length_ang": 1.708, "bond_order": 0.82, "charge": -1.01, "hydrogen_bonds_accepted": 1, "angle_from_the_leaving_atom": 78}, {"atoms": "Si4–O11", "group": "OH", "length_ang": 1.644, "bond_order": 0.75, "charge": -0.86, "hydrogen_bonds_accepted": 1, "angle_from_the_leaving_atom": 73}], "other_changing_bonds": [{"atoms": "N2–H31", "length_ang": 2.222, "bond_order": 0}]}, {"point": "the products' complex", "molecules": "SiH₉N₃O₂ + C₂H₈N⁺ + 2 H₂O", "free_energy_at_25_C_kJ_per_mol": {"ωB97M-V": -145.2, "PBE0-D3(BJ)": -147.3, "r²SCAN-D4": -159.0, "LC-ωPBE-D3(BJ)": -152.6, "ωB97M-V in C-PCM": -137.2}, "energy_without_thermal_terms_by_ωB97M-V_kJ_per_mol": -230.2, "centre": "Si4", "centre's_charge": 1.76, "centre's_neighbours": [{"atoms": "Si4–N2", "group": "NH₂(C)(C), which leaves", "length_ang": 3.664, "bond_order": 0, "charge": -0.34, "hydrogen_bonds_accepted": 0}, {"atoms": "Si4–N5", "group": "NH₃", "length_ang": 2.014, "bond_order": 0.41, "charge": -0.76, "hydrogen_bonds_accepted": 0}, {"atoms": "Si4–N6", "group": "NH₃", "length_ang": 1.984, "bond_order": 0.41, "charge": -0.76, "hydrogen_bonds_accepted": 0}, {"atoms": "Si4–N7", "group": "NH₂", "length_ang": 1.721, "bond_order": 0.82, "charge": -1.05, "hydrogen_bonds_accepted": 0}, {"atoms": "Si4–O10", "group": "O", "length_ang": 1.616, "bond_order": 0.84, "charge": -1.04, "hydrogen_bonds_accepted": 3}, {"atoms": "Si4–O11", "group": "OH", "length_ang": 1.687, "bond_order": 0.68, "charge": -0.93, "hydrogen_bonds_accepted": 0}]}], "another_path": {"mechanism": "associative: the centre takes a new group, and the bond breaks afterwards", "points": ["the reactants' complex", {"point": "saddle 4", "what": "Between the two ends of its descents, Si4–O9 forms.", "unstable_mode_per_cm": "89i", "that_mode_mostly_changes": ["Si4–O9"], "free_energy_at_25_C_kJ_per_mol": {"ωB97M-V": -10.5, "PBE0-D3(BJ)": -10.2, "r²SCAN-D4": -12.1, "LC-ωPBE-D3(BJ)": -10.5, "ωB97M-V in C-PCM": -15.1}, "energy_without_thermal_terms_by_ωB97M-V_kJ_per_mol": -89.9, "centre": "Si4", "centre's_charge": 1.72, "centre's_neighbours": [{"atoms": "Si4–N2", "group": "N(C)(C), which leaves", "length_ang": 1.707, "bond_order": 0.78, "charge": -0.7, "hydrogen_bonds_accepted": 0}, {"atoms": "Si4–N5", "group": "NH₂", "length_ang": 1.699, "bond_order": 0.87, "charge": -1.03, "hydrogen_bonds_accepted": 0, "angle_from_the_leaving_atom": 118}, {"atoms": "Si4–N6", "group": "NH₂", "length_ang": 1.741, "bond_order": 0.77, "charge": -0.99, "hydrogen_bonds_accepted": 1, "angle_from_the_leaving_atom": 117}, {"atoms": "Si4–N7", "group": "NH₃", "length_ang": 1.906, "bond_order": 0.5, "charge": -0.77, "hydrogen_bonds_accepted": 0, "angle_from_the_leaving_atom": 101}, {"atoms": "Si4–O9", "group": "OH₂", "length_ang": 2.306, "bond_order": 0.2, "charge": -0.74, "hydrogen_bonds_accepted": 0, "angle_from_the_leaving_atom": 89}]}, {"point": "intermediate 3", "what": "an adduct", "molecules": "SiC₂H₁₅N₄O⁺ + 3 H₂O", "free_energy_at_25_C_kJ_per_mol": {"ωB97M-V": -21.7, "PBE0-D3(BJ)": -22.3, "r²SCAN-D4": -24.7, "LC-ωPBE-D3(BJ)": -24.4, "ωB97M-V in C-PCM": -23.8}, "energy_without_thermal_terms_by_ωB97M-V_kJ_per_mol": -98.8, "centre": "Si4", "centre's_charge": 1.7, "centre's_neighbours": [{"atoms": "Si4–N2", "group": "N(C)(C), which leaves", "length_ang": 1.725, "bond_order": 0.74, "charge": -0.71, "hydrogen_bonds_accepted": 0}, {"atoms": "Si4–N5", "group": "NH₂", "length_ang": 1.747, "bond_order": 0.76, "charge": -1.0, "hydrogen_bonds_accepted": 1, "angle_from_the_leaving_atom": 117}, {"atoms": "Si4–N6", "group": "NH₂", "length_ang": 1.714, "bond_order": 0.84, "charge": -1.03, "hydrogen_bonds_accepted": 0, "angle_from_the_leaving_atom": 120}, {"atoms": "Si4–N7", "group": "NH₃", "length_ang": 1.994, "bond_order": 0.43, "charge": -0.76, "hydrogen_bonds_accepted": 0, "angle_from_the_leaving_atom": 94}, {"atoms": "Si4–O9", "group": "OH₂", "length_ang": 1.94, "bond_order": 0.38, "charge": -0.71, "hydrogen_bonds_accepted": 0, "angle_from_the_leaving_atom": 92}], "imaginary_modes_counted_as_real_per_cm": ["40i"]}, {"point": "saddle 5", "what": "Between the two ends of its descents, H28 moves from O9 to O11 and H31 moves from O11 to N2.", "unstable_mode_per_cm": "1049i", "that_mode_mostly_changes": ["N2–H31", "O11–H31"], "free_energy_at_25_C_kJ_per_mol": {"ωB97M-V": -6.0, "PBE0-D3(BJ)": -12.5, "r²SCAN-D4": -22.8, "LC-ωPBE-D3(BJ)": -13.3, "ωB97M-V in C-PCM": -9.4}, "energy_without_thermal_terms_by_ωB97M-V_kJ_per_mol": -84.1, "centre": "Si4", "centre's_charge": 1.7, "centre's_neighbours": [{"atoms": "Si4–N2", "group": "N(C)(C), which leaves", "length_ang": 1.831, "bond_order": 0.58, "charge": -0.6, "hydrogen_bonds_accepted": 1}, {"atoms": "Si4–N5", "group": "NH₃", "length_ang": 1.982, "bond_order": 0.45, "charge": -0.76, "hydrogen_bonds_accepted": 0, "angle_from_the_leaving_atom": 93}, {"atoms": "Si4–N6", "group": "NH₂", "length_ang": 1.707, "bond_order": 0.85, "charge": -1.03, "hydrogen_bonds_accepted": 0, "angle_from_the_leaving_atom": 117}, {"atoms": "Si4–N7", "group": "NH₂", "length_ang": 1.705, "bond_order": 0.85, "charge": -1.03, "hydrogen_bonds_accepted": 0, "angle_from_the_leaving_atom": 112}, {"atoms": "Si4–O9", "group": "OH₂", "length_ang": 1.894, "bond_order": 0.42, "charge": -0.72, "hydrogen_bonds_accepted": 0, "angle_from_the_leaving_atom": 90}], "other_changing_bonds": [{"atoms": "N2–H31", "length_ang": 1.303, "bond_order": 0.4}, {"atoms": "O11–H28", "length_ang": 1.588, "bond_order": 0.17}, {"atoms": "O11–H31", "length_ang": 1.208, "bond_order": 0.45}]}, "intermediate 2", "saddle 3", "the products' complex"]}, "net_reaction": {"about": "That bond's reaction with the neutral reagent, between separate molecules in the continuum with no explicit water, each at 1 mol/L but for water, which is pure. Against eight measured equilibria, ωB97M-V's net reactions are 28 kJ/mol (109%) too favourable for the four in which HF replaces a borate's OH, and 6 (47%) off on average for the rest.", "smiles": "CN(C)[Si](N)(N)N + O >> CNC + N[Si](N)(N)O", "free_energy_at_25_C_kJ_per_mol": {"ωB97M-V": -68.4, "PBE0-D3(BJ)": -65.8, "r²SCAN-D4": -71.7, "LC-ωPBE-D3(BJ)": -64.7, "CCSD(T)": -67.2, "ωB97M-V in C-PCM": -61.1}, "energy_without_thermal_terms_by_ωB97M-V_kJ_per_mol": -57.4}, "other_saddles_or_held_points": {"about": "These are the structures' own B3LYP-D4 energies, with no thermal terms, above the reactants' complex. None is on the paths above.", "list": [{"between": ["intermediate 2", "an adduct"], "is_a_saddle": true, "energy_kJ_per_mol": -2.5, "changing_bonds_ang": ["N–H 1.07", "O–H 1.04", "O–H 1.51", "O–H 1.26", "O–H 1.17"]}, {"between": ["the products' complex", "an adduct"], "is_a_saddle": true, "energy_kJ_per_mol": 1.2, "changing_bonds_ang": ["N–Si 2.99", "N–H 2.15"]}, {"between": ["intermediate 2", "an adduct"], "is_a_saddle": true, "energy_kJ_per_mol": 40.5, "changing_bonds_ang": ["O–H 1.13", "O–H 1.38", "O–H 1.31", "O–H 1.09"]}, {"between": ["intermediate 3", "an adduct"], "is_a_saddle": true, "energy_kJ_per_mol": 45.5, "changing_bonds_ang": ["O–H 1.15", "O–H 1.28"]}, {"between": ["intermediate 3", "an adduct"], "is_a_saddle": true, "energy_kJ_per_mol": 45.9, "changing_bonds_ang": ["N–H 1.26", "O–H 1.26"]}, {"between": ["intermediate 2", "an adduct"], "is_a_saddle": true, "energy_kJ_per_mol": 48.6, "changing_bonds_ang": ["N–H 1.49", "O–H 1.15", "O–H 1.28", "O–H 1.09"]}]}, "starts_in_the_search": 9471, "series": ["Si(NH₂)₃ bound to N, in which what changes is the group that leaves", "Si(NH₂)₃–N(CH₃)₂ with each etchant"], "structures_ang": {"the separate cluster": ["C -1.256 0.405 1.543", "N -0.023 0.363 0.769", "C 1.153 0.417 1.625", "Si 0.029 -0.207 -0.862", "N -1.438 0.352 -1.575", "N 1.564 0.300 -1.463", "N 0.012 -1.897 -1.226", "H -2.136 0.360 0.888", "H -1.323 -0.439 2.261", "H -1.317 1.338 2.135", "H 2.076 0.389 1.033", "H 1.160 1.347 2.225", "H 1.183 -0.430 2.341", "H -1.742 1.312 -1.429", "H -1.671 0.048 -2.518", "H 1.890 1.249 -1.295", "H 1.852 -0.014 -2.387", "H 0.826 -2.462 -0.997", "H -0.840 -2.430 -1.067"], "the reactants' complex": ["C -0.420 -2.039 -1.720", "N 0.426 -1.099 -0.926", "C 1.856 -1.525 -0.941", "Si 0.152 0.684 -1.425", "N 1.386 1.500 -0.552", "N 0.297 0.833 -3.100", "N -1.418 1.012 -0.919", "O 1.344 0.759 2.222", "O -0.425 -1.366 1.763", "O -2.432 0.441 1.964", "O -0.756 2.333 2.994", "H -1.465 -1.710 -1.677", "H -0.074 -2.048 -2.761", "H -0.329 -3.045 -1.291", "H 2.424 -0.924 -0.222", "H 2.265 -1.394 -1.951", "H 1.915 -2.583 -0.656", "H 1.236 2.505 -0.445", "H 2.359 1.347 -0.822", "H 1.175 1.098 -3.540", "H -0.351 0.408 -3.759", "H -1.789 0.807 0.009", "H -2.039 1.598 -1.470", "H 0.843 -0.084 2.186", "H 0.102 -1.191 0.065", "H 1.411 1.023 1.271", "H -1.249 -0.830 1.896", "H -0.588 -2.232 2.164", "H -1.935 1.166 2.422", "H -3.237 0.298 2.484", "H 0.063 1.812 2.784", "H -0.747 2.447 3.956"], "saddle 1": ["C 1.097 -2.082 -1.880", "N 0.714 -0.674 -1.555", "C 0.380 0.072 -2.806", "Si -0.580 -0.484 -0.155", "N -0.674 1.244 -0.169", "N -1.831 -1.378 -0.869", "N 0.408 -1.036 1.150", "O 1.792 2.575 0.074", "O 1.455 1.207 2.551", "O -1.157 1.537 3.329", "O -2.166 -0.385 1.690", "H 1.984 -2.069 -2.528", "H 1.322 -2.635 -0.961", "H 0.269 -2.568 -2.409", "H 1.203 -0.047 -3.522", "H 0.249 1.135 -2.576", "H -0.542 -0.338 -3.233", "H -1.233 1.644 -0.925", "H -0.996 1.663 0.702", "H -1.691 -1.979 -1.676", "H -2.678 -1.619 -0.365", "H 1.243 -1.574 0.921", "H -0.081 -1.510 1.909", "H 1.559 -0.226 -1.175", "H 2.472 2.122 -0.447", "H 0.946 2.093 -0.136", "H 1.154 0.388 2.079", "H 1.687 1.807 1.810", "H -1.224 1.399 4.286", "H -0.187 1.502 3.125", "H -1.857 0.288 2.354", "H -3.039 -0.069 1.408"], "intermediate 1": ["C -1.346 -1.466 1.343", "N -0.003 -0.941 1.720", "C 0.889 -2.071 2.106", "Si 0.787 0.364 0.424", "N 0.831 -0.807 -0.864", "N -0.637 1.380 0.516", "N 2.138 0.665 1.435", "O 1.575 1.604 -0.882", "O -1.138 -0.322 -2.830", "O 0.315 1.931 -3.108", "O -2.901 0.877 -1.067", "H -1.718 -2.124 2.141", "H -1.266 -2.040 0.412", "H -2.048 -0.638 1.200", "H 1.862 -1.692 2.433", "H 1.031 -2.737 1.245", "H 0.422 -2.641 2.921", "H 0.737 -1.792 -0.627", "H 1.619 -0.715 -1.504", "H -1.104 1.420 1.423", "H -0.488 2.342 0.214", "H 2.141 0.470 2.432", "H 2.843 1.355 1.195", "H 1.814 2.485 -0.549", "H -0.142 -0.390 2.575", "H 1.098 1.746 -1.777", "H -1.894 0.037 -2.310", "H -0.485 -0.578 -2.123", "H -0.258 1.116 -3.146", "H 0.891 1.886 -3.887", "H -2.102 1.016 -0.484", "H -3.464 0.261 -0.575"], "saddle 2": ["C -1.369 -1.427 1.352", "N -0.013 -0.943 1.712", "C 0.842 -2.092 2.098", "Si 0.859 0.419 0.334", "N 0.825 -0.863 -0.873", "N -0.608 1.384 0.495", "N 2.156 0.620 1.452", "O 1.581 1.510 -0.888", "O -0.935 -0.193 -2.848", "O 0.498 1.765 -3.127", "O -2.762 0.867 -1.179", "H -1.761 -2.079 2.148", "H -1.319 -2.002 0.418", "H -2.051 -0.582 1.215", "H 1.831 -1.743 2.414", "H 0.962 -2.769 1.241", "H 0.373 -2.653 2.920", "H 0.694 -1.824 -0.567", "H 1.641 -0.848 -1.486", "H -1.065 1.394 1.407", "H -0.469 2.356 0.220", "H 2.119 0.378 2.437", "H 2.888 1.300 1.267", "H 1.880 2.364 -0.547", "H -0.122 -0.372 2.556", "H 0.978 1.723 -2.180", "H -1.735 0.134 -2.354", "H -0.348 -0.562 -2.106", "H -0.215 0.907 -3.092", "H -0.016 2.589 -3.161", "H -3.339 0.225 -0.739", "H -2.001 1.019 -0.539"], "intermediate 2": ["C 2.524 0.982 0.613", "N 1.314 0.182 0.930", "C 1.283 -0.123 2.384", "Si -0.414 0.836 0.176", "N 0.148 0.546 -1.461", "N -2.153 1.475 -0.600", "N -0.289 2.315 1.023", "O 1.595 -2.510 -0.283", "O -1.182 -0.466 0.865", "O -2.885 -1.929 -0.725", "O -0.509 -2.071 -2.077", "H 2.569 1.215 -0.458", "H 2.507 1.922 1.179", "H 3.425 0.416 0.892", "H 1.169 0.807 2.956", "H 2.225 -0.609 2.678", "H 0.443 -0.789 2.601", "H -0.299 -1.097 -1.953", "H -0.249 1.131 -2.196", "H -2.073 2.345 -1.138", "H -2.844 1.650 0.137", "H 0.457 2.545 1.671", "H -0.993 3.045 0.995", "H -3.551 -1.448 -1.239", "H 1.431 -0.736 0.462", "H 1.319 -3.148 0.393", "H -0.387 -2.256 -3.021", "H 0.859 -2.503 -0.936", "H -2.576 0.783 -1.227", "H -1.881 -0.921 0.340", "H 1.150 0.485 -1.633", "H -2.133 -2.076 -1.348"], "saddle 3": ["C 2.337 -1.489 0.547", "N 2.287 -0.192 -0.124", "C 3.168 0.806 0.481", "Si -0.349 0.794 -0.904", "N -2.174 1.108 -0.998", "N 0.464 2.033 -1.693", "N -0.308 -0.743 -1.647", "O -3.455 -0.859 0.597", "O -1.401 -2.701 0.137", "O -2.232 0.552 2.677", "O -0.256 0.913 0.733", "H 1.937 -1.393 1.570", "H 3.364 -1.899 0.622", "H 1.712 -2.214 0.005", "H 3.116 1.743 -0.093", "H 4.226 0.479 0.527", "H 2.841 1.018 1.513", "H -2.424 2.016 -0.588", "H -2.526 1.124 -1.963", "H 0.729 2.908 -1.248", "H 0.769 1.968 -2.660", "H 0.591 -1.125 -1.935", "H -1.000 -0.926 -2.376", "H -2.724 0.380 -0.473", "H -2.801 -1.588 0.484", "H 2.557 -0.310 -1.101", "H -0.836 -2.794 0.919", "H -0.928 -2.054 -0.443", "H -3.167 -0.408 1.422", "H -2.628 1.407 2.904", "H 0.626 0.681 1.067", "H -1.512 0.764 2.043"], "the products' complex": ["C -2.088 0.164 1.778", "N -0.805 0.901 1.719", "C -0.023 0.872 2.976", "Si 0.140 -0.087 -1.681", "N -1.124 -1.638 -1.450", "N 1.287 1.486 -2.066", "N 0.847 -0.913 -3.015", "O 0.713 -2.460 1.231", "O 3.044 0.583 0.665", "O 0.660 -0.205 -0.155", "O -1.159 0.957 -1.938", "H -2.588 0.249 0.805", "H -1.876 -0.891 1.995", "H -2.724 0.587 2.566", "H 0.225 -0.171 3.211", "H -0.614 1.309 3.792", "H 0.901 1.447 2.830", "H -0.610 -2.492 -1.213", "H -1.770 -1.477 -0.671", "H 2.284 1.274 -1.961", "H 1.157 1.874 -3.006", "H 0.655 -1.883 -3.243", "H 2.134 0.306 0.342", "H -0.132 -2.480 1.703", "H -1.697 -1.855 -2.272", "H 0.681 -1.612 0.695", "H 1.082 2.240 -1.406", "H 2.974 1.537 0.810", "H -0.198 0.481 0.918", "H -0.990 1.876 1.459", "H -2.052 0.590 -1.905", "H 1.665 -0.572 -3.511"], "saddle 4": ["C 1.118 -1.291 -2.652", "N 0.875 -0.052 -1.933", "C 1.738 1.045 -2.343", "Si -0.033 0.027 -0.489", "N -1.135 -1.225 -0.164", "N 0.597 1.045 0.774", "N -1.386 1.283 -0.963", "O -0.925 0.448 3.004", "O 1.390 -1.530 0.445", "O 0.671 -1.836 3.042", "O -2.990 1.565 1.452", "H 2.146 -1.671 -2.487", "H 0.413 -2.071 -2.333", "H 0.991 -1.143 -3.740", "H 1.486 1.971 -1.806", "H 2.808 0.827 -2.153", "H 1.627 1.248 -3.424", "H -0.845 -2.178 0.024", "H -2.106 -1.171 -0.459", "H 0.487 2.052 0.649", "H 1.552 0.862 1.079", "H -1.007 2.191 -1.253", "H -1.948 0.946 -1.752", "H -0.697 1.041 3.737", "H -2.375 1.133 2.088", "H -0.337 0.727 2.238", "H 2.329 -1.295 0.391", "H 1.196 -1.682 1.408", "H 0.156 -2.644 3.189", "H 0.029 -1.095 3.144", "H -3.787 1.014 1.458", "H -2.038 1.459 -0.170"], "intermediate 3": ["C 0.853 -0.678 -2.387", "N 0.346 0.441 -1.615", "C 0.892 1.721 -2.027", "Si -0.501 0.237 -0.126", "N -1.615 -1.103 -0.014", "N -0.193 1.292 1.190", "N -2.008 1.424 -0.670", "O -2.281 -1.374 2.694", "O 0.844 -0.978 0.566", "O 0.376 -1.889 3.004", "O 3.323 -0.080 0.212", "H 1.947 -0.817 -2.267", "H 0.363 -1.616 -2.091", "H 0.661 -0.529 -3.467", "H 0.513 2.539 -1.397", "H 1.999 1.741 -1.955", "H 0.629 1.955 -3.077", "H -1.214 -2.033 -0.132", "H -2.482 -1.056 -0.548", "H -0.665 2.177 1.339", "H 0.565 1.146 1.848", "H -1.710 2.389 -0.842", "H -2.432 1.100 -1.544", "H -2.135 -1.267 1.711", "H 3.524 0.688 0.771", "H -2.859 -2.147 2.784", "H 1.780 -0.642 0.467", "H 0.725 -1.312 1.507", "H -0.603 -1.733 3.035", "H 0.749 -1.328 3.702", "H 3.368 0.260 -0.697", "H -2.759 1.474 0.026"], "saddle 5": ["C -1.199 -0.202 -1.331", "N -0.978 -0.128 0.129", "C -2.262 -0.154 0.860", "Si 0.262 1.121 0.637", "N -1.106 2.539 0.853", "N 0.983 2.050 -0.600", "N 0.541 1.116 2.319", "O 2.573 -0.779 -1.909", "O 1.640 -0.164 0.445", "O 1.293 -3.162 -1.632", "O 0.223 -2.262 0.652", "H -1.819 -1.082 -1.561", "H -0.240 -0.304 -1.852", "H -1.713 0.699 -1.705", "H -2.753 -1.124 0.689", "H -2.947 0.638 0.518", "H -2.083 -0.040 1.938", "H -0.660 3.445 1.030", "H -1.685 2.661 0.015", "H 0.608 2.927 -0.946", "H 1.800 1.757 -1.126", "H 1.305 0.599 2.742", "H 0.039 1.687 2.990", "H 2.162 -1.684 -1.920", "H -1.755 2.386 1.630", "H 3.531 -0.928 -1.935", "H 2.053 -0.307 -0.468", "H 1.289 -1.086 0.695", "H 0.832 -2.934 -0.779", "H 0.584 -3.315 -2.274", "H -0.437 -1.274 0.434", "H -0.082 -2.695 1.462"]}, "run_times": ["search by a learned potential (OrbMol-v2) plus a model of solvation (32 atoms): 681 s on 32 vCPUs (AMD EPYC).", "convergence of saddles, with the descents to their ends, by B3LYP-D4 in C-PCM water, in PySCF, 11 runs (32 atoms): 297 to 951 s each on 8 vCPUs (AMD EPYC, Intel Xeon).", "relaxation of the lowest candidates by B3LYP-D4 in C-PCM water, in PySCF, 6 runs (32 atoms): 55 to 600 s each on 8 vCPUs (AMD EPYC, Intel Xeon).", "vibrations by B3LYP-D4 in C-PCM water, in PySCF, 10 runs (32 atoms): 576 to 1,155 s each on 32 vCPUs (AMD EPYC, Intel Xeon).", "def2-TZVPD single points in PySCF, in four functionals in SMD water, and in ωB97M-V also in C-PCM and a vacuum, 21 runs (3 to 32 atoms): 18 to 1,580 s each on 4 vCPUs (AMD EPYC, Intel Xeon).", "search by a learned potential (OrbMol-v2) plus a model of solvation, 3 runs (12 to 19 atoms): 99 to 310 s each on 16 vCPUs (AMD EPYC, Intel Xeon).", "relaxation of the lowest candidates by B3LYP-D4 in C-PCM water, in PySCF, 5 runs (3 to 19 atoms): 17 to 256 s each on 4 vCPUs (AMD EPYC).", "vibrations by B3LYP-D4 in C-PCM water, in PySCF (19 atoms): 210 s on 16 vCPUs (AMD EPYC).", "vibrations by B3LYP-D4 in C-PCM water, in PySCF, 4 runs (3 to 13 atoms): 7 to 191 s each on 4 vCPUs (AMD EPYC, Intel Xeon).", "search by a learned potential (OrbMol-v2) plus a model of solvation, 2 runs (3 to 10 atoms): 10 to 20 s each on 4 vCPUs (AMD EPYC)."]}